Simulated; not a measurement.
{"formula": "BaSr3Ag4", "space_group": "Im-3m", "property": "Bader charges", "method": {"name": "r²SCAN, with Bader's analysis of the density", "program": "our DFT code", "known_error": "In our tests on over 100 crystals, our DFT code's and VASP's mean charges of an element differed by 0.01 e in the median, and by about 0.3 e at most, in perchlorates, where our DFT code's match a calculation with all the electrons."}, "notes": ["A Bader charge is not an oxidation state: in a salt it's usually smaller, and in an alloy it also counts how the atoms share the space.", "Our own script averages the atoms' charges, and gives any maximum of the density on a bond between two like atoms of a non-metal or metalloid to those atoms.", "Electrons between the atoms, as in an electride, count as an atom's unless the density has a maximum there."], "caution": "The crystal's structure or ground state is in some doubt; see the notes after the results.", "values": {"mean_charges_e": {"Ba": 1.09, "Sr": 1.3, "Ag": -1.25}, "mean_basin_volumes_Å3": {"Ba": 28.7, "Sr": 21.8, "Ag": 37.7}}, "structure": {"cell": {"a": 7.882}, "sites": [["Ba", "2a", 0, 0, 0], ["Sr", "6b", 0, 0.5, 0.5], ["Ag", "8c", 0.25, 0.25, 0.25]], "relaxed_in": "r²SCAN", "starting_structure": "a calculated one from the Alexandria database"}, "ground_state": {"method": "r²SCAN", "program": "our DFT code", "energy_above_hull_meV_per_atom": 60, "magnetic_order": "none"}, "notes_on_the_results": {"notes": ["The remaining notes are on the crystal's structure and ground state.", "Another structure of this formula, one built by analogy with a form of Sr₃CaAg₄, in space group Pm, lies 56 meV per atom below the crystal."]}, "run_times": {"this_property": ["Our DFT code, r²SCAN single point with Bader charges (8 atoms, 8×8×8 k-mesh): 15 s on 4 vCPUs (Intel Xeon)."]}}